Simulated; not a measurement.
{"series": "Permittivity and gap: perovskite ATiO₃ with 2 Ba for A and 2 Zr for Ti in 8 formula units, with its cations in a quasi-random order, stress-free", "what_changes": "A", "about": "These values are gathered from the members' own records, and the series may have further members that aren't given here. A pair of members is compared in the methods that have both. The methods disagree on it if two put it in opposite orders, each by more than any stated margin, and it's otherwise too close to tell if one is within that margin. Signs are counted likewise. A percentage is null where the mean size is within the margin. Agreement between methods doesn't show that they're right.", "quantities": [{"quantity": "1000 over the mean static permittivity", "methods_and_checks": [{"for": ["Ca"], "about": "DFT in VASP at 0 K, in small ordered cells, from structures that the learned potential PET-MAD proposed. Each functional has its own relaxations. A ferroelectric cell's permittivity is that of one frozen domain. So a dopant or strain that makes it more polar can lower it here, and yet raise it at room temperature, by bringing the Curie point nearer. No such permittivity has a check against measurements. Of the checks against measurements that bear on such cells, r²SCAN+rVV10 passed 2 and missed 3, as the members' records say. It missed the check of changes with doping and alloying. A doped cell is one arrangement in one shape of cell, either of which can decide the sign of a change. Undoped CaTiO₃'s permittivity in r²SCAN+rVV10 is about 290 to 590 along its axes, against a measured 170 at room temperature (quoted by Železný and others)."}, {"for": ["Sr"], "about": "DFT in VASP at 0 K, in small ordered cells, from structures that the learned potential PET-MAD proposed. Each functional has its own relaxations. A ferroelectric cell's permittivity is that of one frozen domain. So a dopant or strain that makes it more polar can lower it here, and yet raise it at room temperature, by bringing the Curie point nearer. No such permittivity has a check against measurements. Of the checks against measurements that bear on such cells, r²SCAN+rVV10 passed 2 and missed 3, as the members' records say. It missed the check of changes with doping and alloying. A doped cell is one arrangement in one shape of cell, either of which can decide the sign of a change. Undoped SrTiO₃ is slightly ferroelectric here in r²SCAN+rVV10 and PBEsol, but not in the LDA, so a change that undoes this can raise its permittivity. The real crystal isn't polar even when cold, because of its ions' quantum motion, which is left out here."}], "members": [{"member": "Ca", "note": "As the cell repeats, its added Ba and Zr atoms form endless rows of sites under 4 Å apart. Its own record lists a doubt."}, {"member": "Sr", "note": "As the cell repeats, its added Ba and Zr atoms form endless rows of sites under 4 Å apart. By formal charges, its ions' shifts give a polarisation in µC/cm² of 18.7 in r²SCAN+rVV10, 20.3 in PBEsol and 16.7 in the LDA. Its own record lists a doubt.", "r²SCAN+rVV10": 14.8, "PBEsol": 14.8, "LDA": 12.0}]}, {"quantity": "the permittivity between fields of ±1 MV/cm along the most polarisable axis", "methods_and_checks": ["DFT in VASP at 0 K, in small ordered cells, from structures that the learned potential PET-MAD proposed. Each functional has its own relaxations. Of the checks against measurements that bear on such cells, r²SCAN+rVV10 passed none and missed 1, as the members' records say. A doped cell is one arrangement in one shape of cell, either of which can decide the sign of a change."], "members": [{"member": "Ca", "note": "As the cell repeats, its added Ba and Zr atoms form endless rows of sites under 4 Å apart. Its own record lists a doubt."}, {"member": "Sr", "note": "As the cell repeats, its added Ba and Zr atoms form endless rows of sites under 4 Å apart. The field switches it in every functional. Its own record lists a doubt.", "r²SCAN+rVV10": 163.0, "PBEsol": 171.0, "LDA": 152.0}]}, {"quantity": "the gap, in eV", "methods_and_checks": ["DFT in VASP at 0 K, in small ordered cells, from structures that the learned potential PET-MAD proposed. Each functional has its own relaxations, but for the hybrids and any G₀W₀, which are on the r²SCAN+rVV10 structures. Of the checks against measurements that bear on such cells, HSE06 passed 1 and missed none, as the members' records say. A doped cell is one arrangement in one shape of cell, either of which can decide the sign of a change."], "members": [{"member": "Ca", "note": "As the cell repeats, its added Ba and Zr atoms form endless rows of sites under 4 Å apart. Its own record lists a doubt.", "r²SCAN+rVV10": 3.06, "PBEsol": 2.66, "LDA": 2.66, "HSE06": 4.22, "dielectric-dependent hybrid": 4.34}, {"member": "Sr", "note": "As the cell repeats, its added Ba and Zr atoms form endless rows of sites under 4 Å apart. Its own record lists a doubt.", "r²SCAN+rVV10": 2.78, "PBEsol": 2.41, "LDA": 2.27, "HSE06": 3.91, "dielectric-dependent hybrid": 4.03}], "agreement": {"margin": 0.02, "all methods": {"on_each_member's_sign": {"agree": 2, "disagree": 0}, "on_each_pair's_order": {"agree": 1, "disagree": 0}}, "PBEsol against r²SCAN+rVV10": {"on_each_member's_sign": {"agree": 2, "disagree": 0}, "on_each_pair's_order": {"agree": 1, "disagree": 0}, "mean_difference": -0.385, "mean_absolute_difference_in_changes_between_members_as_percent_of_their_mean_size": 10.7}, "LDA against r²SCAN+rVV10": {"on_each_member's_sign": {"agree": 2, "disagree": 0}, "on_each_pair's_order": {"agree": 1, "disagree": 0}, "mean_difference": -0.455, "mean_absolute_difference_as_percent_of_the_mean_size": 15.6, "mean_absolute_difference_in_changes_between_members_as_percent_of_their_mean_size": 39.3}, "HSE06 against r²SCAN+rVV10": {"on_each_member's_sign": {"agree": 2, "disagree": 0}, "on_each_pair's_order": {"agree": 1, "disagree": 0}, "mean_difference": 1.15, "mean_absolute_difference_as_percent_of_the_mean_size": 39.2, "mean_absolute_difference_in_changes_between_members_as_percent_of_their_mean_size": 10.7}, "dielectric-dependent hybrid against r²SCAN+rVV10": {"on_each_member's_sign": {"agree": 2, "disagree": 0}, "on_each_pair's_order": {"agree": 1, "disagree": 0}, "mean_difference": 1.27, "mean_absolute_difference_as_percent_of_the_mean_size": 43.3, "mean_absolute_difference_in_changes_between_members_as_percent_of_their_mean_size": 10.7}}}]}